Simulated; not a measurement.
{"material": "amorphous Hf₅₃Ta₃₁Si₁₆ oxide", "family": "amorphous high-κ oxides", "design": {"base": "Hf", "second": "Ta", "second_percent": 31, "third": "Si", "third_percent": 16, "fourth": null, "fourth_percent": 0, "nitrogen": 0}, "nominal_atomic_percent": {"Hf": 16.8, "O": 68.3, "Si": 5.07, "Ta": 9.83}, "method": "One cell of this glass, which learned potentials quenched from the melt and DFT then relaxed. One cell's values scatter about the glass's. Springs kept the hot anions from pairing. So fast a quench leaves more disorder than a real glass has, and the composition may really crystallise or unmix. VASP then calculated the cells in r²SCAN+rVV10 at one k-point, without spin. A cell counts as relaxed if no force is over 0.15 eV/Å. A learned potential proposes how the ions follow a strain or a field, and directions in which it slides are pinned. That can leave one cell's modulus a fifth too high. The moduli are Voigt's averages, an upper bound. Neighbours are counted within 1.32 times the cation's usual distance to its three nearest anions, and their means are over the cations. The mean bond length averages each kind of bond's median. The formation energy is from the elements' crystals and molecules, whose runs had their own cutoff and k-meshes, with no correction. The electrons' responses are plain r²SCAN's. The spectrum is of independent electrons on a finer mesh, with the empty bands raised by HSE06's shift. Tauc's line is fitted where α is 30,000 to 200,000 per cm, and no gap is given where it ends well below the cells' lowest transitions. The index is at 633 nm, from ε∞ in a finite field, with that spectrum's dispersion.", "check_against_measurements": {"summary": "Against measurements on dense films and bulk glasses of oxides and oxynitrides, this method's mean error, and its root-mean-square error in a change, were: density 1% low and 5% (45 cases); Young's modulus 18% low and 21% (29 cases); index 1% high and 3% (34 cases); dielectric constant κ 3% low and 37% (76 cases); Tauc gap 13% low and 23% (31 cases, and 1 with no value). Over amorphous materials of all sorts, they were 1% high and 2% for 50 bond lengths, and 1% high and 13% for 53 coordination numbers. No formation energy or thermal conductivity was compared.", "properties": {"density": {"bar": "met", "least_change_taken_as_resolved": "12%"}, "Young's modulus": {"bar": "missed, with an error in a change of 21% (23% among films), against a bar of 11% and 64% for predicting no change", "least_change_taken_as_resolved": "26%"}, "refractive index": {"bar": "missed, with an error in a change of 4.1% among films, against a bar of 3.5% and 19% for predicting no change", "least_change_taken_as_resolved": "7%"}, "dielectric constant κ": {"bar": "missed, with an error in a change of 37% (45% among films), against a bar of 15% and 90% for predicting no change", "least_change_taken_as_resolved": "57%"}, "Tauc gap": {"bar": "missed, with an error in a change of 23%, against a bar of 9% and 39% for predicting no change", "least_change_taken_as_resolved": "26%"}, "mean bond length": {"bar": "missed, with an error in a change of 2.7% among films, against a bar of 2% and 22% for predicting no change", "least_change_taken_as_resolved": "4%"}, "mean coordination number": {"bar": "missed, with an error in a change of 13% (15% among films), against a bar of 10% and 69% for predicting no change", "least_change_taken_as_resolved": "17%"}}}, "atoms_in_the_cell": {"Hf": 17, "O": 69, "Si": 5, "Ta": 10}, "density_g_per_cm3": 7.718, "youngs_modulus_gpa": 131.915, "mean_coordination": 5.906, "mean_bond_length_angstrom": 2.027, "formation_energy_ev_per_atom": -3.34, "static_dielectric_constant": 14.935, "refractive_index": 2.008, "tauc_gap_ev": 4.965, "bulk_modulus_gpa": 105.089, "shear_modulus_gpa": 51.099, "electronic_dielectric_constant": 3.905, "hse06_gap_between_levels_at_gamma_ev": 4.738, "failures": [], "structure_from_the_learned_potential": {"cubic_cell_side_angstrom": 10.988, "positions_angstrom": {"Hf": [[0.122, 1.772, 6.489], [8.736, 8.103, 2.708], [4.888, 6.401, 5.536], [3.792, 5.932, 1.774], [2.708, 3.364, 4.764], [10.175, 8.42, 6.761], [6.291, 3.255, 3.983], [2.369, 3.201, 1.468], [5.467, 2.68, 0.49], [2.525, 0.308, 2.262], [3.83, 7.236, 9.259], [1.356, 4.443, 9.598], [10.841, 5.765, 1.054], [6.928, 8.99, 5.516], [0.713, 6.661, 4.292], [3.433, 8.365, 3.884], [2.157, 5.742, 6.867]], "O": [[3.991, 9.615, 2.249], [0.174, 0.074, 5.508], [10.566, 7.34, 10.792], [5.812, 7.608, 9.432], [4.079, 6.637, 7.404], [2.116, 6.227, 9.005], [6.337, 3.818, 2.146], [0.241, 8.723, 4.685], [8.762, 3.451, 8.791], [0.219, 4.934, 7.861], [8.611, 9.951, 6.47], [6.846, 3.969, 10.734], [1.958, 2.236, 6.295], [7.42, 9.656, 3.555], [2.038, 0.604, 8.795], [2.402, 10.203, 4.165], [10.454, 2.691, 4.889], [4.967, 8.569, 5.156], [4.088, 4.163, 0.648], [6.668, 1.998, 6.89], [6.785, 7.036, 6.053], [2.187, 1.973, 3.34], [2.16, 7.091, 2.799], [9.492, 7.314, 8.413], [0.072, 10.226, 10.725], [7.596, 6.507, 3.183], [2.655, 7.182, 5.35], [7.065, 0.285, 9.221], [9.287, 1.127, 7.801], [7.266, 1.479, 4.061], [3.764, 4.726, 5.81], [9.628, 1.513, 10.551], [4.627, 6.702, 3.459], [3.255, 4.324, 2.988], [0.468, 10.638, 2.743], [8.269, 5.987, 9.999], [8.666, 5.266, 6.751], [8.283, 7.334, 0.896], [5.228, 9.791, 10.878], [0.204, 2.465, 8.522], [1.376, 4.844, 5.114], [5.704, 6.199, 1.05], [2.243, 2.798, 10.327], [2.79, 3.929, 8.088], [6.617, 1.035, 1.362], [10.499, 7.172, 2.589], [1.793, 5.214, 0.588], [4.173, 1.198, 7.271], [9.089, 4.708, 1.714], [9.984, 5.377, 4.297], [8.164, 3.907, 4.196], [3.837, 1.651, 1.439], [8.317, 8.937, 9.992], [9.352, 1.717, 2.38], [4.739, 2.178, 9.657], [6.242, 4.927, 5.074], [0.48, 4.031, 2.379], [3.626, 7.666, 0.388], [1.083, 1.424, 1.121], [2.998, 8.95, 8.971], [10.504, 4.695, 10.318], [8.843, 7.77, 5.002], [0.351, 9.462, 8.022], [0.405, 6.93, 6.371], [4.726, 2.229, 4.925], [9.078, 10.173, 1.713], [2.577, 10.157, 0.309], [6.532, 9.435, 7.659], [6.092, 10.938, 5.84]], "Si": [[0.754, 10.193, 4.299], [9.047, 7.475, 10.244], [5.316, 1.352, 6.174], [3.902, 9.259, 0.653], [9.694, 2.163, 9.069]], "Ta": [[8.068, 5.828, 4.969], [7.326, 5.35, 0.885], [10.443, 0.488, 0.989], [6.546, 9.304, 9.548], [9.436, 5.219, 8.446], [3.21, 2.174, 8.648], [7.77, 0.442, 2.627], [9.889, 3.591, 3.34], [1.482, 9.986, 9.419], [7.511, 0.323, 7.431]]}}, "structure_relaxed_by_dft": {"cubic_cell_side_angstrom": 10.941, "positions_angstrom": {"Hf": [[0.129, 1.765, 6.497], [8.695, 8.069, 2.709], [4.862, 6.36, 5.52], [3.775, 5.911, 1.775], [2.687, 3.342, 4.76], [10.138, 8.411, 6.71], [6.225, 3.237, 3.934], [2.352, 3.188, 1.455], [5.441, 2.69, 0.43], [2.539, 0.317, 2.271], [3.857, 7.171, 9.251], [1.337, 4.436, 9.56], [10.769, 5.739, 1.047], [6.894, 8.941, 5.488], [0.703, 6.602, 4.269], [3.41, 8.34, 3.892], [2.137, 5.744, 6.861]], "O": [[3.989, 9.583, 2.266], [0.178, 0.058, 5.53], [10.55, 7.314, 10.713], [5.839, 7.581, 9.394], [4.056, 6.623, 7.382], [2.109, 6.23, 8.995], [6.298, 3.842, 2.112], [0.226, 8.677, 4.642], [8.697, 3.422, 8.751], [0.217, 4.947, 7.826], [8.599, 9.925, 6.39], [6.794, 3.991, 10.649], [1.984, 2.228, 6.354], [7.348, 9.6, 3.518], [1.977, 0.583, 8.739], [2.394, 10.174, 4.171], [10.442, 2.666, 4.882], [4.939, 8.532, 5.154], [4.063, 4.168, 0.617], [6.644, 2.01, 6.826], [6.761, 6.989, 6.023], [2.158, 1.969, 3.341], [2.158, 7.058, 2.796], [9.43, 7.295, 8.349], [0.081, 10.141, 10.697], [7.56, 6.434, 3.12], [2.636, 7.155, 5.342], [7.032, 0.319, 9.169], [9.293, 1.113, 7.776], [7.187, 1.451, 4.033], [3.743, 4.699, 5.807], [9.585, 1.51, 10.532], [4.613, 6.683, 3.455], [3.279, 4.285, 2.99], [0.463, 10.612, 2.743], [8.222, 5.979, 9.94], [8.618, 5.212, 6.702], [8.279, 7.289, 0.887], [5.236, 9.765, 10.868], [0.218, 2.503, 8.524], [1.359, 4.813, 5.106], [5.665, 6.215, 1.014], [2.225, 2.785, 10.281], [2.768, 3.95, 8.06], [6.59, 1.052, 1.312], [10.454, 7.132, 2.571], [1.773, 5.191, 0.598], [4.162, 1.142, 7.25], [9.048, 4.653, 1.7], [9.925, 5.334, 4.268], [8.118, 3.842, 4.171], [3.837, 1.667, 1.451], [8.31, 8.937, 9.969], [9.311, 1.695, 2.388], [4.688, 2.176, 9.58], [6.203, 4.886, 5.034], [0.492, 4.03, 2.383], [3.603, 7.644, 0.409], [1.094, 1.413, 1.119], [3.066, 8.916, 8.958], [10.429, 4.676, 10.266], [8.788, 7.727, 4.935], [0.38, 9.366, 7.997], [0.391, 6.901, 6.327], [4.675, 2.211, 4.894], [9.047, 10.106, 1.723], [2.579, 10.135, 0.321], [6.565, 9.4, 7.613], [6.069, 10.884, 5.805]], "Si": [[0.749, 10.156, 4.295], [9.024, 7.462, 10.174], [5.282, 1.337, 6.141], [3.903, 9.231, 0.668], [9.657, 2.163, 9.053]], "Ta": [[8.027, 5.771, 4.933], [7.287, 5.357, 0.893], [10.414, 0.46, 0.994], [6.536, 9.292, 9.517], [9.373, 5.193, 8.411], [3.145, 2.165, 8.568], [7.709, 0.43, 2.599], [9.839, 3.541, 3.314], [1.507, 9.902, 9.399], [7.497, 0.342, 7.377]]}}, "run_times": ["melt and quench on the learned potential PET-MAD-S 1.6 (with VASP's single points, to correct its pressure), 6 runs (101 atoms): 4,132 to 9,710 s each on 4 vCPUs (AMD EPYC, Intel Xeon).", "r²SCAN+rVV10 relaxation in VASP, 6 runs (101 atoms): 442 to 1,073 s each on 16 vCPUs (AMD EPYC).", "r²SCAN response to a field in VASP, 4 runs (101 atoms): 1,699 to 2,437 s each on 16 vCPUs (AMD EPYC).", "r²SCAN+rVV10 force constants in VASP, 4 runs (101 atoms): 706 to 883 s each on 16 vCPUs (AMD EPYC).", "r²SCAN+rVV10 elastic constants in VASP, 6 runs (101 atoms): 1,020 to 2,670 s each on 16 vCPUs (AMD EPYC, Intel Xeon).", "HSE06 levels in VASP, 4 runs (101 atoms): 205 to 265 s each on 16 vCPUs (AMD EPYC).", "r²SCAN optical spectrum in VASP, 4 runs (101 atoms): 554 to 1,136 s each on 16 vCPUs (AMD EPYC, Intel Xeon)."]}